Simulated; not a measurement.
{"property": "energy of a planar fault", "host": "AlP", "host_structure": "zinc-blende", "fault": "coherent twin boundary on (1 1 1)", "series": ["The coherent twin boundary on (1 1 1) in zinc-blende crystals", "Planar faults in zinc-blende AlP"], "definition": "The energy is the excess over the perfect crystal, for each unit of the fault's area. The twin is a rotated one, which keeps the crystal's polarity.", "method": "r²SCAN, with plane waves and PAW, in a periodic cell of 44 atoms with no vacuum, and two boundaries in its 70 Å. The stacking defines the structure, so none was searched for. The atoms and the cell relaxed along the normal, keeping the threefold symmetry. The plane waves faded out smoothly about a cutoff of 300 eV, with Gaussian smearing of 0.01 eV, and energies are taken to zero width. It was relaxed on 7×7×1 k-points, and its energy is on 12×12×1. The DFT code's search for lower electronic states ran on each final structure, and included magnetic ones. HSE06, PBEsol and LDA repeated it as single points on r²SCAN's structures, at 300, 300 and 300 eV. The structures were scaled by 0.998 for PBEsol and 0.992 for LDA, which brings the pure host to that functional's own volume. HSE06 took the coarser mesh, and its energies add r²SCAN's change from that to the finer one. TASK gave band edges alone. There is no spin–orbit coupling, and no vibration or temperature. Neighbours are listed out to 2.89 Å, or to 1.22 times the nearest one's distance if that is more.", "known_errors": "Against measured intrinsic, I2 and single Shockley faults in 20 semiconductors, the median error was 10% (6 mJ/m²) in r²SCAN, 11% in HSE06, 18% in PBEsol and 29% in LDA. r²SCAN missed by a factor of 1.7 to 4.6 in ZnO, where it was low, and in GaN, InN, BeO, ZnS and ZnSe, where it was high. Other stackings' energies weren't checked. Cells half as long again moved 14 faults' energies by 1.2 mJ/m² (0.5%) on average, and at most by 9 (2.5%).", "fault_energy_mJ_per_m2": {"r2SCAN": 9.3, "HSE06": 7.7, "PBEsol": 3.1, "LDA": 3.8}, "agreement": "The methods agree on the sign. They span 6.2, or 104% of their mean size.", "beyond_DFT": {"about": "The random-phase approximation on r²SCAN's orbitals, in the DFT code, for unrelaxed and evenly spaced layers in a cell of 20 atoms, on 9×9×1 k-points, at 570 eV with screening to 300. The estimate adds its difference from r²SCAN there to r²SCAN's relaxed energy. On 19 measured faults such estimates had a median error of 16% (4 mJ/m²), against about 10% for r²SCAN.", "in_that_cell_mJ_per_m2": {"r2SCAN": 9.8, "RPA": 12.7}, "RPA_estimate_mJ_per_m2": 12.2}, "band_edges": {"about": "These are one-electron levels of the repeated cell, with no exciton. Each shift is from the perfect crystal's edge, aligned by the atoms' potentials midway between faults, and a narrowing over the gap means that the bands overlap. r²SCAN looked for the edges at the crystal's valleys and along lines of the plane's zone, and the other functionals took its best k-points, which are in the cell's first two reciprocal vectors. A share is a level's within 4 Å of a fault's middle, where 18% of the atoms lie. A level that the fault binds weakly or repels depends on the faults' spacing, and on the field that their steps of potential leave between them. A shift away from the gap comes from the repetition, and a lone fault has none. Against 12 measured falls of an exciton's energy at stacking faults, HSE06's narrowing had a median error of 23% (0.03 eV). It was within 15% for six of seven faults in 4H-SiC and 78% too large for the (4,1) fault, and 31 to 52% too small in GaN, ZnO and GaAs. Other boundaries' levels weren't checked. Cells half as long again moved five narrowings by 0.02 eV (14%) on average, and more than doubled 3C-SiC's, which is polar.", "HSE06": {"perfect_gap_eV": 2.281, "narrowing_eV": -0.043, "last_filled_level": {"shift_eV": 0.012, "share_near_a_fault": 0.3, "k_in_the_plane": [0.0, 0.0]}, "first_empty_level": {"shift_eV": 0.055, "share_near_a_fault": 0.06, "k_in_the_plane": [0.5, 0.0]}}, "r2SCAN": {"perfect_gap_eV": 1.925, "narrowing_eV": -0.043, "last_filled_level": {"shift_eV": 0.01, "share_near_a_fault": 0.29, "k_in_the_plane": [0.0, 0.0]}, "first_empty_level": {"shift_eV": 0.054, "share_near_a_fault": 0.06, "k_in_the_plane": [0.5, 0.0]}}, "TASK": {"perfect_gap_eV": 2.48, "narrowing_eV": -0.047, "last_filled_level": {"shift_eV": 0.01, "share_near_a_fault": 0.28, "k_in_the_plane": [0.0, 0.0]}, "first_empty_level": {"shift_eV": 0.057, "share_near_a_fault": 0.06, "k_in_the_plane": [0.5, 0.0]}}, "agreement_on_the_narrowing": "The methods agree on the sign. They span 0.004, or 9% of their mean size."}, "rise_in_an_electron's_potential_energy_across_the_fault_towards_the_cation_face_eV": {"r2SCAN": 0.033, "HSE06": 0.036, "PBEsol": 0.032, "LDA": 0.03}, "at_the_fault_r2SCAN": {"energy_for_each_cell_of_the_plane_meV": 7.5, "area_of_that_cell_ang2": 13.0, "on_the_coarser_mesh_mJ_per_m2": 9.4, "expansion_along_the_normal_ang": 0.009, "before_relaxing_mJ_per_m2": 9.7, "layers_by_cubic_or_hexagonal_stacking": "ccccchcccccccccchccccc", "nearest_inequivalent_atoms": [{"element": "P", "height_ang": -5.15, "stacking": "cubic", "neighbours_ang": "4 Al at 2.372", "bader_charge_e": -2.21}, {"element": "Al", "height_ang": -4.36, "stacking": "cubic", "neighbours_ang": "4 P at 2.372", "bader_charge_e": 2.21}, {"element": "P", "height_ang": -1.99, "stacking": "cubic", "neighbours_ang": "4 Al at 2.374", "bader_charge_e": -2.22}, {"element": "Al", "height_ang": -1.19, "stacking": "hexagonal", "neighbours_ang": "3 P at 2.374, 1 P at 2.379", "bader_charge_e": 2.21}, {"element": "P", "height_ang": 1.19, "stacking": "hexagonal", "neighbours_ang": "3 Al at 2.371, 1 Al at 2.379", "bader_charge_e": -2.21}, {"element": "Al", "height_ang": 1.98, "stacking": "cubic", "neighbours_ang": "4 P at 2.371", "bader_charge_e": 2.22}, {"element": "P", "height_ang": 4.35, "stacking": "cubic", "neighbours_ang": "4 Al at 2.372", "bader_charge_e": -2.21}, {"element": "Al", "height_ang": 5.14, "stacking": "cubic", "neighbours_ang": "4 P at 2.372", "bader_charge_e": 2.21}]}, "perfect_crystal_r2SCAN": {"space_group": "F-43m (216)", "unstrained_cell_to_which_the_indices_refer": {"a_ang": 5.478, "b_ang": 5.478, "c_ang": 5.478, "alpha": 90.0, "beta": 90.0, "gamma": 90.0}, "bulk_modulus_at_fixed_shape_and_sites_GPa": 90, "unstrained_gap_eV": 1.92, "atoms": [{"element": "P", "neighbours_ang": "4 Al at 2.372", "bader_charge_e": -2.21}, {"element": "Al", "neighbours_ang": "4 P at 2.372", "bader_charge_e": 2.21}]}, "structure_r2SCAN": {"space_group": "P6_3mc (186)", "cell_ang": [[3.874, 0.0, 0.0], [1.937, 3.355, 0.0], [0.0, 0.0, 69.6]], "atoms_ang": ["Al 0.000 0.000 -0.009", "P 0.000 0.000 2.363", "Al 3.874 2.236 3.154", "P 3.874 2.236 5.526", "Al 1.937 1.118 6.317", "P 1.937 1.118 8.689", "Al 0.000 0.000 9.479", "P 0.000 0.000 11.852", "Al 3.874 2.236 12.642", "P 3.874 2.236 15.014", "Al 1.937 1.118 15.810", "P 1.937 1.118 18.189", "Al 3.874 2.236 18.978", "P 3.874 2.236 21.350", "Al 0.000 0.000 22.140", "P 0.000 0.000 24.512", "Al 1.937 1.118 25.303", "P 1.937 1.118 27.675", "Al 3.874 2.236 28.465", "P 3.874 2.236 30.838", "Al 0.000 0.000 31.628", "P 0.000 0.000 34.001", "Al 1.937 1.118 34.791", "P 1.937 1.118 37.163", "Al 3.874 2.236 37.954", "P 3.874 2.236 40.326", "Al 0.000 0.000 41.117", "P 0.000 0.000 43.489", "Al 1.937 1.118 44.279", "P 1.937 1.118 46.652", "Al 3.874 2.236 47.442", "P 3.874 2.236 49.814", "Al 0.000 0.000 50.610", "P 0.000 0.000 52.989", "Al 3.874 2.236 53.778", "P 3.874 2.236 56.150", "Al 1.937 1.118 56.940", "P 1.937 1.118 59.312", "Al 0.000 0.000 60.103", "P 0.000 0.000 62.475", "Al 3.874 2.236 63.265", "P 3.874 2.236 65.638", "Al 1.937 1.118 66.428", "P 1.937 1.118 68.801"]}, "run_times": ["r²SCAN relaxation of the perfect crystal, in the DFT code (2 atoms): 7 s on 8 vCPUs (AMD EPYC).", "r²SCAN relaxation of a fault, with single points of it and of the perfect crystal, in the DFT code (44 atoms): 194 s on 16 vCPUs (Intel Xeon).", "HSE06 single points on r²SCAN's structures, in the DFT code (44 atoms): 522 s on 16 vCPUs (Intel Xeon Platinum 8488C).", "PBEsol search for the perfect crystal's volume, in the DFT code (2 atoms): 6 s on 8 vCPUs (Intel Xeon).", "PBEsol single points on r²SCAN's structures, in the DFT code (44 atoms): 63 s on 16 vCPUs (Intel Xeon 6975P-C).", "LDA search for the perfect crystal's volume, in the DFT code (2 atoms): 8 s on 8 vCPUs (Intel Xeon).", "LDA single points on r²SCAN's structures, in the DFT code (44 atoms): 60 s on 16 vCPUs (Intel Xeon).", "TASK single points on r²SCAN's structures, in the DFT code (44 atoms): 218 s on 16 vCPUs (Intel Xeon 6975P-C).", "r²SCAN single points with the RPA's energy, on short unrelaxed cells, in the DFT code (20 atoms): 81 s on one H100."]}